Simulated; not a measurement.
{"formula": "MnF2", "space_group": "P4_2/mnm", "property": "relaxed structure and ground state", "method": {"name": "PBE+D3", "program": "dft", "in_general": "The crystal is relaxed with density functional theory in a plane-wave PAW code, using PBE+D3, with spin. That is PBE, a GGA functional, with the D3(BJ) correction for dispersion forces. DFT starts from a learned potential's guess (PET-MAD or PET-OMat) where that lies near the starting structure, and from the starting structure too where the guess goes far. A few collinear magnetic orders are tried wherever a moment survives, and the relaxation keeps the starting symmetry unless such an order lowers it. All this is at 0 K, for perfectly ordered crystals, without zero-point energy, spin–orbit coupling or a Hubbard U."}, "caution": "Some of these results are doubtful; see the notes after them.", "values": {"volume_Å3_per_atom": 13.2, "density_g_per_cm3": 3.9, "formation_energy_eV_per_atom": -2.373, "band_gap_eV": 2.22, "least_direct_gap_eV": 2.3, "magnetic_order": "antiferromagnetic", "net_spin_moment_μB_per_formula_unit": 0.0, "largest_atomic_spin_moment_μB": 4.14}, "structure": {"cell": {"a": 4.89, "c": 3.312}, "sites": [["Mn", "2a", 0, 0, 0], ["F", "4f", 0.303, 0.303, 0]], "relaxed_in": "PBE+D3", "starting_structure": "a measured one from the Crystallography Open Database", "before_relaxation": {"space_group": "P4_2/mnm", "cell": {"a": 4.874, "c": 3.311}, "sites": [["Mn", "2a", 0, 0, 0], ["F", "4f", 0.3053, 0.3053, 0]]}}, "measured": ["Measured at an unlisted temperature: a = 4.874 Å and c = 3.311 Å (Baur and Khan, Acta Crystallographica B, 1971; COD 9007535). The relaxed volume is 0.7% larger. In the measured cell, the relaxed fractional coordinates put every atom within 0.02 Å of its measured place."], "notes_on_the_results": {"notes": ["Relaxed MnF₂: space group P4_2/mnm, 6 atoms in the primitive cell, 13.20 Å³ per atom, 3.90 g/cm³", "Neighbours: Mn has 6 F (2 at 2.10 and 4 at 2.14 Å) [MnF₆ octahedron, angles 79 to 101°]. F has 3 Mn (1 at 2.10 and 2 at 2.14 Å). The shortest Mn–Mn distance is 3.31 Å.", "Formation energy: −2.373 eV per atom, from antiferromagnetic γ-Mn (space group I4/mmm, not its usual form) and F₂ molecules.", "D3's coefficients for Mn aren't steady in this crystal. As its lengths go from 85% to 102%, their change moves D3's energy by 94 meV per atom, by the program s-dftd3. In our tests of HSE06+D3, crystals in which it moved by over 8 meV per atom typically came out 2% larger in volume than in r²SCAN+rVV10, and others 3% smaller. So this cell and its energy may be false.", "Magnetism: antiferromagnetic, with no net moment. Spins are parallel out to 3.31 Å, and opposed in all of the Mn–Mn pairs at 3.83 Å and in none at 4.89 Å. The spins form alternating (100) layers, 2.4 Å apart. The moments within atomic spheres, whose radii are about 0.4 of each atom's shortest bond and so grow with it, are Mn ±4.14 μB.", "This is the lowest state found from nine collinear starts. On the structure relaxed from parallel spins, rougher runs with fewer k-points give the states these energies in meV per Mn, by the share of Mn–Mn pairs that are opposed: this order (none at 3.33 Å, all at 3.85 Å and none at 4.90 Å), −55; half at 3.33 Å, 3/4 at 3.85 Å and none at 4.90 Å, −44; all at 3.33 Å, half at 3.85 Å and none at 4.90 Å, −34; all at 3.33 Å, half at 3.85 Å and half at 4.90 Å, −34; parallel, 0. With each relaxed and with the full k-points, this state lies 57 meV per Mn below parallel spins. The list leaves out further states, from −33 up.", "Band gap (PBE+D3): 2.22 eV, indirect, from a point near k = (0.31, 0.31, 0.49) to Γ. The least direct gap is 2.30 eV, at Γ. Here k is in the reciprocal axes of the conventional cell."], "on_the_method": {"caveats": ["D3's coefficients for Mn aren't steady in this crystal. As its lengths go from 85% to 102%, their change moves D3's energy by 94 meV per atom, by the program s-dftd3. In our tests of HSE06+D3, crystals in which it moved by over 8 meV per atom typically came out 2% larger in volume than in r²SCAN+rVV10, and others 3% smaller. So this cell and its energy may be false.", "D3's coefficients change steeply with this crystal's size, which may have given it a false cell, energy, modulus or magnetic order."]}}, "run_times": {"this_calculation": ["PBE+D3 single point, 13 runs (spin-polarised): from 5 s (6 atoms, 175 k-points) to 29 s (6 atoms, 448 k-points) on 4 vCPUs (Intel Xeon), summing to 3.5 min.", "PBE+D3 relaxation, 2 runs (6 atoms, 175 k-points, spin-polarised, 6 steps): 40 to 48 s each on 4 vCPUs (Intel Xeon).", "PBE+D3 single point with band energies, 3 runs (6 atoms, 448 k-points, spin-polarised): from 27 s (bands at 26 k-points) to 44 s (bands at 143 k-points) on 4 vCPUs (Intel Xeon), summing to 1.7 min.", "s-dftd3, D3 dispersion energies at several volumes (6 atoms): 1 s on 4 vCPUs (AMD EPYC).", "Together these used 27 vCPU-minutes."]}}